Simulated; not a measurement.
{"formula": "CsRbHg2Cl6", "space_group": "C2/c", "property": "electric field gradients and quadrupole couplings", "method": {"name": "r²SCAN+rVV10", "program": "dft", "known_error": "These runs use's own PAW data, which differ from the ground state's."}, "notes": ["The gradients are for atoms at rest. Vzz is the tensor's principal value of largest size. A coupling is the size of eQVzz/h, for the isotope's tabulated quadrupole moment Q (Stone, IAEA, INDC(NDS)-0833, 2021). A site's number counts its element's sites in the structure's order.", "Spin–orbit coupling is left out, which can move the gradients at and beside Hg. In our tests it moved some heavy elements' by next to nothing, and Bi's in Bi₂Se₃ by over half.", "We haven't compared a gradient at Hg with measurement, so the known error doesn't cover it.", "The remaining notes are on the crystal's structure and ground state.", "The gap of a halide in r²SCAN+rVV10 is typically 25 to 35% too narrow, by our tests."], "caution": "Some of these results are doubtful; see the notes after them.", "values": {"sites": {"Cs": {"Vzz_1e21_V_per_m2": 7.53, "asymmetry": 0.85, "isotope": "133Cs", "quadrupole_coupling_size_MHz": 0.625, "highest_NQR_line_MHz": 0.124}, "Rb": {"Vzz_1e21_V_per_m2": -2.11, "asymmetry": 1.0, "isotope": "87Rb", "quadrupole_coupling_size_MHz": 6.82, "highest_NQR_line_MHz": 3.94}, "Hg": {"Vzz_1e21_V_per_m2": 25.5, "asymmetry": 0.39, "Vzz_axis": "at 90° to its shortest bond (to Cl)", "isotope": "201Hg", "quadrupole_coupling_size_MHz": 239, "highest_NQR_line_MHz": 122}, "Cl1": {"Vzz_1e21_V_per_m2": 11.6, "asymmetry": 0.68, "isotope": "35Cl", "quadrupole_coupling_size_MHz": 22.9, "highest_NQR_line_MHz": 12.3}, "Cl2": {"Vzz_1e21_V_per_m2": 15.4, "asymmetry": 0.11, "isotope": "35Cl", "quadrupole_coupling_size_MHz": 30.5, "highest_NQR_line_MHz": 15.3}, "Cl3": {"Vzz_1e21_V_per_m2": 14.2, "asymmetry": 0.34, "isotope": "35Cl", "quadrupole_coupling_size_MHz": 28.1, "highest_NQR_line_MHz": 14.3}}}, "structure": {"cell": {"a": 10.808, "b": 14.625, "c": 9.988, "beta": 105.87}, "sites": [["Cs", "4e", 0, 0.0605, 0.25], ["Rb", "4e", 0, 0.5883, 0.25], ["Hg", "8f", 0.1694, 0.3537, 0.3822], ["Cl", "8f", 0.0529, 0.3834, 0.0941], ["Cl", "8f", 0.2113, 0.0002, 0.5686], ["Cl", "8f", 0.238, 0.2917, 0.6703]], "relaxed_in": "r²SCAN+rVV10", "starting_structure": "a calculated one from the Alexandria database"}, "ground_state": {"method": "r²SCAN+rVV10", "program": "dft", "energy_above_hull_meV_per_atom": 81, "magnetic_order": "none"}, "notes_on_the_results": {"notes": ["Where the asymmetry is near 1, Vzz's sign and axis say little."]}, "run_times": {"this_property": ["r²SCAN+rVV10 single point with electric field gradients (20 atoms, 63 k-points): 52 s on 4 vCPUs (Intel Xeon)."]}}